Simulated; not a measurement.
{"title": "HF breaking the Ge–Ge back bond of (*Ge)₃GeF, with NH₃ as the proton's relay, on Ge(111), with one H on each top Ge atom", "sort": "cleavage of a back bond", "process": "chemical etching, by neutral molecules or atoms in a vacuum, with no ions, light or solvent", "equation": "(*Ge)₃GeF + HF(g) + NH₃(g) → (*Ge)₂GeF₂ + *GeH + NH₃(g)", "notation": "A star marks an atom that is bound to the rest of the solid, a dot a dangling bond, and (g) one molecule or atom in the gas.", "surface": "Ge(111), with one H on each top Ge atom. On the reacting Ge atom, F took the place of H.", "molecules": ["HF, hydrogen fluoride", "NH₃, ammonia"], "series": [{"series": "A molecule breaks one of a surface atom's bonds (the etchant: HF; the surface: Ge(111), with one H on each top Ge atom; the site: 1; the bond: to *Ge (a back bond); the atom's end groups: F; the atom's bonds to the solid: 3)", "what_changes": "the proton's relay", "here": "NH₃"}, {"series": "A molecule breaks one of a surface atom's bonds (the etchant: HF; the proton's relay: NH₃; the atom's end groups: F; the atom's bonds to the solid: 3; the kind of bond: one to the solid)", "what_changes": "the surface and its site, and where an atom has unlike bonds the one that breaks", "here": "Ge(111), with one H on each top Ge atom; site 1; (*Ge)₃GeF; bond to *Ge (a back bond)"}, {"series": "A molecule breaks one of a surface atom's bonds (the etchant: HF; the proton's relay: NH₃; the surface: Ge(111), with one H on each top Ge atom; the site: 1; the atom's end groups at first: F; the kind of bond: one to the solid; the earlier steps' gas: HF)", "what_changes": "the number of earlier steps on that atom", "here": "0, (*Ge)₃GeF, bond to *Ge (a back bond)"}], "method": {"slab": "The slab was cut from the bulk crystal, with 3 bilayers and an H-capped back. The lowest bilayer and its H are held. For this record DFT relaxed all but the 27 held atoms of the slab's 72 (Ge₅₄H₁₇F), in a periodic cell of 12.00 by 12.00 Å at 120° (1.25 nm²) that is 22.5 Å high. The cell's sides and the held atoms' places were set beforehand, with our DFT code, another plane-wave PAW code.", "dft": "Plane-wave PAW DFT in VASP 6.6.1, with a cutoff of 500 eV, a 2×2 mesh of k-points shifted from Γ by 0.5 and 0.5 of a step, Gaussian smearing of 0.01 eV and a dipole correction. Each gas is one molecule in a box, at the same cutoff. The PAW datasets are VASP's F_GW_new, Ge_GW, Ge_d, H_GW and N_GW_new, whose projectors are applied in real space on slabs. Of an element's two, the one with the d shell as valence is for its atoms in the bonds that the search named, those that leave, those bound to N, O or F before the step, and a gas's. Structures were converged on r²SCAN+rVV10's own forces, to 0.03 eV/Å unless a doubt says otherwise, by our optimiser, in which a learned potential only chooses the next point. Each energy is then a single point from a fresh start, with its total moment held at a whole number. Where a closed shell on a slab had orbitals that polarise easily, or a narrow gap, a start with opposed moments was tried too, and a triplet if that won, if the gap was narrow or, in r²SCAN+rVV10, if one atom had filled and empty levels close together. A molecule with a small gap was tried at other total moments. Other methods began from r²SCAN+rVV10's moments, and on a slab kept an open shell's total. The lowest state is given, and that search can miss a lower one. The values in HSE06-D3(BJ), rev-vdW-DF2 and RPBE are such single points on r²SCAN+rVV10's structures, and not those methods' own minima or saddles. RPBE has no dispersion term, so can put a state that dispersion binds, as it does a large adsorbed molecule, far too high. Short launches in RPBE start each run, seed its spins, and print the charges of r²SCAN+rVV10's orbitals, which they then hold still. Their energies and forces, of which VASP can warn, aren't used. HSE06's exact exchange is on VASP's coarser grid (PRECFOCK = Fast), which by an estimate puts about 1% of such cases off by 0.02 to 0.05 eV, or over 10% of a small value.", "search": "Paths were searched with the potential PET-MAD (PET-MAD-S 1.6, learned from r²SCAN without spin), with D3(BJ) added. From 3 choices of reacting atoms it relaxed 240 poses with the bonds half made, tried to climb from 7 of them to saddles, and drove the bonds from 78 other starts, and found 0 paths. A path, or another reaction altogether, may exist. Beside those counts, a second search from 24 new starts, with another learned potential, offered DFT no further path. The lowest product was also sought by a second search, from new starts.", "zero_point_terms": "They are harmonic, from the vibrations of 16 atoms at and around the reacting bonds, with all the others held. DFT's are from central differences of 0.03 Å, which soften the turning of an X–H, so that a free H₂'s or HF's reads up to about 200i cm⁻¹. "}, "known_errors": ["Where 17 saddles from the same search were set against experiments, mostly for small molecules on silicon and metals, r²SCAN+rVV10's energy from the gas was off by 0.38 eV on average (70% of their mean size), and too low in 16. Against seven measured activation energies of eliminations from silanes, halodisilanes and germanes in the gas, r²SCAN+rVV10 with zero-point terms was off by 0.18 eV on average (8%), and missed our mark on the changes between like reactions (0.28 eV off, or about 100% of their mean size). On those molecules ωB97M-V (7%) and CCSD(T) (5%) met our marks. The highest step of one atom's removal didn't predict the measured activation energies of eight whole etches of Si and SiO₂, and missed our mark. Three of those, all by halogens or their atoms, had a stage for which no path to a stable product was found, and the other five were off by 0.8 eV on average (about 80%). These checks, and any counts of repeated searches, are from calculations in our DFT code, another code. The quickest 26 of 28 steps that were searched afresh in both codes had the same sort of outcome, though in one a search found only a part of the path. Their r²SCAN+rVV10 barriers and other energies differed by a mean 0.018 eV (under 2%), and by at most 0.05 eV but for two reaction energies (0.13 and 0.28 eV), whose searches probably found different products. The other 2 weren't compared.", "In a random 44 steps with a whole barrier, a harder search from another seed moved that by a mean 0.04 eV (3%), and lowered no highest saddle by over 0.05 eV, but in two it found only a barrier 0.3 or 0.5 eV (5 or 48%) higher. Of eight with a partial or stray path, it lowered one by 1.05 eV (75% of those barriers' mean). Of 11 with no barrier, it gave a saddle in one. ", "Energies are electronic ones, extrapolated to no smearing, with no zero-point, thermal or entropy terms and no spin–orbit coupling. They hold for this slab and coverage, and the slab's size wasn't varied for this case."], "reacting_bonds": {"mechanism_searched": "The reacting Ge atom gains F, and the Ge atom from which it parts gains H. The proton goes by way of NH₃, which takes it and gives up one of its own.", "where_the_product's_search_began": "by a relay", "bonds_to_form": ["Ge46–F73", "N75–H74", "Ge39–H76"], "bonds_to_break": ["F73–H74", "N75–H76", "Ge46–Ge39"]}, "outcome": "No path for this step was found, so the barrier is unknown. The search ended thus: “The search with the potential found no path.” The product is the lowest that a separate search with the potential found, relaxed by DFT.", "values": [{"quantity": "barrier", "definition": "No path was found.", "eV": null}, {"quantity": "reaction energy", "definition": "The energy of the products apart less that of the reactants apart. It's negative where the step releases energy.", "eV": {"r²SCAN+rVV10": 0.24, "HSE06-D3(BJ)": 0.46, "rev-vdW-DF2": 0.34, "RPBE": 0.73}, "agreement": "The slab's 3 methods with dispersion agree on the sign, and span 0.22 eV, or 92% of r²SCAN+rVV10's value. RPBE, without dispersion, has the same sign as r²SCAN+rVV10.", "zero_point_term_to_add_eV": {"r²SCAN+rVV10": 0.0}}], "states": {"about": "All of these are r²SCAN+rVV10's, unless a key names another method. An atom's number is its place in the cell, and a bonded neighbour is any atom within about 1.3 times the sum of the covalent radii, which at a saddle can be a mere contact. Stiff vibrations are the harmonic ones above 1300 cm⁻¹, of the atoms around the reacting bonds alone. A slab's gap and edges are those of the whole thin slab at its k-points, surface states and underside included, so they aren't the material's own. Those points omit Γ, so they can overstate even the slab's gap, and serve only to compare states. Where a molecule has no bound empty level, its LUMO is a state of its box. The dipole is the whole cell's, and is positive where its positive end is on top. Bader's charges are left out where their basins were doubtful, and on a slab with covalent bonds between like atoms, where their signs can mislead. Hirshfeld's are on another scale, and are usually several times smaller. ", "in_order": [{"state": "the surface before the step", "is": "a minimum", "lengths_Å": {"Ge46–Ge39": 2.44}, "stiff_vibrations_per_cm": [2072, 2076], "bonded_neighbours_Å": {"Ge39": "Ge54 2.43, Ge48 2.44, Ge46 2.44, Ge30 2.44", "Ge46": "F72 1.77, Ge40 2.44, Ge39 2.44, Ge37 2.44"}, "hirshfeld_charges_e": {"Ge39": 0.0, "Ge46": 0.17}, "gap_eV": {"r²SCAN+rVV10": 1.48, "HSE06-D3(BJ)": 1.82}, "band_edges_from_the_vacuum_eV": {"r²SCAN+rVV10": {"highest_filled": -4.99, "lowest_empty": -3.5}, "HSE06-D3(BJ)": {"highest_filled": -5.17, "lowest_empty": -3.36}}, "dipole_e_Å": -0.22}, {"state": "the first arriving gas", "is": "a molecule of HF", "lengths_Å": {"F73–H74": 0.92}, "stiff_vibrations_per_cm": [4055], "bonded_neighbours_Å": {"F73": "H74 0.92", "H74": "F73 0.92"}, "hirshfeld_charges_e": {"F73": -0.22, "H74": 0.22}, "homo_lumo_gap_eV": {"r²SCAN+rVV10": 9.72, "HSE06-D3(BJ)": 10.73}}, {"state": "the second arriving gas", "is": "a molecule of NH₃", "lengths_Å": {"N75–H76": 1.01}, "stiff_vibrations_per_cm": [1663, 1665, 3449, 3570, 3574], "bonded_neighbours_Å": {"N75": "H77 1.01, H76 1.01, H78 1.01", "H76": "N75 1.01"}, "hirshfeld_charges_e": {"N75": -0.3, "H76": 0.1}, "homo_lumo_gap_eV": {"r²SCAN+rVV10": 6.21, "HSE06-D3(BJ)": 6.75}}, {"state": "the surface after the step", "is": "a minimum", "lengths_Å": {"Ge46–F73": 1.76, "Ge39–H76": 1.54, "Ge46–Ge39": 3.41}, "stiff_vibrations_per_cm": [2023, 2088, 2092], "bonded_neighbours_Å": {"Ge39": "H76 1.54, Ge30 2.40, Ge54 2.41, Ge48 2.41", "Ge46": "F73 1.76, F72 1.78, Ge40 2.45, Ge37 2.45", "F73": "Ge46 1.76", "H76": "Ge39 1.54"}, "hirshfeld_charges_e": {"Ge39": 0.06, "Ge46": 0.32, "F73": -0.23, "H76": -0.09}, "gap_eV": {"r²SCAN+rVV10": 1.55, "HSE06-D3(BJ)": 1.89}, "band_edges_from_the_vacuum_eV": {"r²SCAN+rVV10": {"highest_filled": -5.2, "lowest_empty": -3.65}, "HSE06-D3(BJ)": {"highest_filled": -5.38, "lowest_empty": -3.49}}, "dipole_e_Å": -0.34}, {"state": "the leaving gas", "is": "a molecule of NH₃", "lengths_Å": {"N75–H74": 1.01}, "stiff_vibrations_per_cm": [1661, 1662, 3443, 3564, 3565], "bonded_neighbours_Å": {"H74": "N75 1.01", "N75": "H78 1.01, H77 1.01, H74 1.01"}, "hirshfeld_charges_e": {"H74": 0.1, "N75": -0.3}, "homo_lumo_gap_eV": {"r²SCAN+rVV10": 6.21, "HSE06-D3(BJ)": 6.76}}]}, "structures": {"about": "Positions in Å of the reacting groups and the atoms that hold them, with the vacuum along +z. The minima and saddles are r²SCAN+rVV10's. The slab is periodic in its plane, so two bonded atoms may be printed a cell apart.", "the surface before the step": "Ge30 4.00 4.61 11.61; Ge37 1.98 8.09 14.06; Ge39 4.00 4.59 14.06; Ge40 6.03 8.09 14.06; Ge46 4.01 6.93 14.76; Ge48 6.01 3.46 14.86; Ge54 2.00 3.46 14.85; F72 4.01 6.92 16.53", "the surface after the step": "Ge30 4.00 4.54 11.50; Ge37 1.93 8.17 14.14; Ge39 4.01 4.51 13.90; Ge40 6.08 8.18 14.14; Ge46 4.01 7.61 15.32; Ge48 6.00 3.53 14.84; Ge54 2.02 3.53 14.84; F72 4.01 8.84 16.60; F73 4.01 6.25 16.43; H76 4.01 6.05 14.02"}, "run_times": ["r²SCAN+rVV10 relaxation in VASP, with the learned potential PET-MAD choosing the steps (72 atoms): 2,576 s on 16 vCPUs (AMD EPYC).", "r²SCAN+rVV10 single point in VASP, after a rough start in RPBE, 12 runs (72 to 78 atoms): 196 to 529 s each on 32 vCPUs (AMD EPYC, Intel Xeon).", "search for the step's paths with the learned potential PET-MAD and D3(BJ), 2 runs (78 atoms): 4,221 to 8,365 s each on 16 vCPUs (AMD EPYC, Intel Xeon).", "starts for a second search with the learned potential PET-MAD and D3(BJ), 2 runs (78 atoms): 240 to 249 s each on 8 vCPUs (AMD EPYC).", "searches for saddles and their ends with a learned potential, and not DFT, 2 runs (78 atoms): 161 to 228 s each on one shared H100.", "r²SCAN+rVV10 relaxation in VASP, with the learned potential PET-MAD choosing the steps, 11 runs (72 to 78 atoms): 338 to 1,510 s each on 32 vCPUs (AMD EPYC).", "r²SCAN+rVV10 relaxation of a molecule in VASP, with the learned potential PET-MAD choosing the steps, 4 runs (2 to 4 atoms): 81 to 117 s each on 8 vCPUs (AMD EPYC, Intel Xeon).", "r²SCAN+rVV10 single point of a molecule in VASP, after a rough start in RPBE, 4 runs (2 to 4 atoms): 94 to 103 s each on 8 vCPUs (AMD EPYC).", "r²SCAN+rVV10 search for saddles and their ends in VASP, with the learned potential PET-MAD choosing the steps (78 atoms): 17,932 s on 32 vCPUs (AMD EPYC).", "search for the lowest product with the learned potential PET-MAD and D3(BJ), 2 runs (74 to 78 atoms): 142 to 154 s each on 16 vCPUs (AMD EPYC).", "first guesses at the step's saddles with the learned potential PET-MAD and D3(BJ) (74 atoms): 149 s on 16 vCPUs (AMD EPYC).", "relaxations with a learned potential, and not DFT (74 atoms): 19 s on one shared H100.", "checks of the proposed structures with the learned potential PET-MAD and D3(BJ) (74 atoms): 22 s on 8 vCPUs (AMD EPYC).", "rev-vdW-DF2 single point of a molecule in VASP, after a rough start in RPBE, 3 runs (2 to 4 atoms): 27 to 34 s each on 8 vCPUs (AMD EPYC).", "RPBE single point of a molecule in VASP, after a rough start in RPBE, 3 runs (2 to 4 atoms): 16 to 21 s each on 8 vCPUs (AMD EPYC).", "HSE06-D3(BJ) single point of a molecule in VASP, after a rough start in RPBE, 3 runs (2 to 4 atoms): 26 to 30 s each on 8 vCPUs (AMD EPYC).", "rev-vdW-DF2 single point in VASP, after a rough start in RPBE, 5 runs (72 to 78 atoms): 177 to 408 s each on 16 vCPUs (AMD EPYC, Intel Xeon).", "RPBE single point in VASP, after a rough start in RPBE, 5 runs (72 to 78 atoms): 156 to 206 s each on 16 vCPUs (AMD EPYC).", "HSE06-D3(BJ) single point in VASP, after a rough start in RPBE, 5 runs (72 to 78 atoms): 662 to 1,695 s each on 32 vCPUs (AMD EPYC, Intel Xeon).", "r²SCAN+rVV10 force constants by finite differences in VASP, 5 runs (72 to 78 atoms): 4,411 to 13,450 s each on 32 vCPUs (AMD EPYC).", "r²SCAN+rVV10 force constants by finite differences in VASP, 3 runs (2 to 4 atoms): 263 to 481 s each on 8 vCPUs (AMD EPYC)."]}